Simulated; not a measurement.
{"formula": "Zr3RhPt2Zn3", "space_group": "P-62m", "property": "electric field gradients and quadrupole couplings", "method": {"name": "r²SCAN", "program": "our DFT code", "known_error": "These runs use's own PAW data, which differ from the ground state's."}, "notes": ["The gradients are for atoms at rest. Vzz is the tensor's principal value of largest size. A coupling is the size of eQVzz/h, for the isotope's tabulated quadrupole moment Q (Stone, IAEA, INDC(NDS)-0833, 2021).", "Spin–orbit coupling is left out, which can move the gradients at and beside Pt. In our tests it moved some heavy elements' by next to nothing, and Bi's in Bi₂Se₃ by over half.", "We haven't compared a gradient at Pt with measurement, so the known error doesn't cover it."], "caution": "Some of these results are doubtful; see the notes after them.", "structure": {"cell": {"a": 7.261, "c": 3.369}, "sites": [["Zr", "3f", 0.3874, 0, 0], ["Rh", "1a", 0, 0, 0], ["Pt", "2d", "1/3", "2/3", 0.5], ["Zn", "3g", 0.7272, 0, 0.5]], "relaxed_in": "r²SCAN", "starting_structure": "a calculated one from the Open Quantum Materials Database"}, "values": {"sites": {"Zr": {"Vzz_1e21_V_per_m2": -3.49, "asymmetry": 0.43, "isotope": "91Zr", "quadrupole_coupling_size_MHz": 14.8, "highest_NQR_line_MHz": 4.31}, "Rh": {"Vzz_1e21_V_per_m2": 7.75, "asymmetry": 0.0}, "Pt": {"Vzz_1e21_V_per_m2": 35.3, "asymmetry": 0.0, "Vzz_axis": "along c"}, "Zn": {"Vzz_1e21_V_per_m2": 2.64, "asymmetry": 0.0, "isotope": "67Zn", "quadrupole_coupling_size_MHz": 7.78, "highest_NQR_line_MHz": 2.33}}}, "ground_state": {"method": "r²SCAN", "program": "our DFT code", "energy_above_hull_meV_per_atom": 34, "magnetic_order": "none"}, "repeats": [{"of": "a calculation of field gradients", "report": ["Electric field gradients at Pt, by VASP in r²SCAN, for the crystal at rest. Vzz is the tensor's principal value of largest size, in 10²¹ V/m², and η its asymmetry. Every atom is held where it was in our DFT code's calculation of the field gradients.", "Pt: Vzz = +39.6 along c and η = 0.", "Vzz at other sites: Zr −3.52, Rh +8.10, Zn +2.43.", "Spin–orbit coupling is left out, which can move the gradients at and beside Pt.", "The number of sites follows from the structure, which the repeat holds, so it isn't checked.", "In our repeats of about 150 crystals, VASP's gradients of over 10²¹ V/m² at Os to Hg differed in size from those of our DFT code by a median 19%, and were the larger four times in five."]}], "notes_on_the_results": {"notes": ["By Löwdin's projections in our DFT code, Pt's d orbitals hold 8.97 electrons, and dxy + dx²−y² − (dxz + dyz)/2 − dz² is +0.01, with z along the axis of Vzz. These counts move charge from anions to cations, so they compare only between sites with like neighbours, and to about 0.03 electron. A positive imbalance makes Vzz more positive, but uneven p orbitals, which aren't counted, often outweigh it.", "The gradient at Pt is what is left of large parts that cancel.", "At Zr, Rh and Zn, a coarser mesh of k-points may change the gradient by up to a quarter, or by 0.04 × 10²¹ V/m² where it is small."]}, "run_times": {"this_property": ["Our DFT code, r²SCAN single point with electric field gradients (9 atoms, 3,456 k-points): 57 s on 4 vCPUs (Intel Xeon).", "Our DFT code, r²SCAN single point with electric field gradients on a coarser k-mesh as a check (9 atoms, 1,539 k-points): 70 s on 4 vCPUs (Intel Xeon).", "Our DFT code, r²SCAN single point (9 atoms, 735 k-points): 19 s on 4 vCPUs (AMD EPYC).", "Together these used 9.7 vCPU-minutes."]}}